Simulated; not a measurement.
{"material": "amorphous SiO₂/largely crystalline HfO₂ with an oxide layer of Ac, at 3.6×10¹⁴ cations/cm²", "family": "thinner and thicker dipole layers between amorphous silica and largely crystalline hafnia", "design": {"dopant": "Ac", "codopant": null, "share": 50, "cations": 4}, "added_cations_1e14_per_cm2": {"Ac": 3.63}, "method": "Learned potentials made this structure. NEP89 quenched the two films, and PET-MAD relaxed them, and then, with every mass set to 25 u, melted the middle of the stack at 5000 K, held it at 3200 K for 4.5 ps, cooled it to 1400 K in 9 ps and then to 100 K, and relaxed it. r²SCAN at 500 eV (PAW, Γ point, dipole correction) then relaxed it for up to 12 steps, towards 0.12 eV/Å. Atoms tagged 0 stayed where the potentials put them, and those tagged 2 moved as one body. The undoped stacks' and crystalline oxides' values were calculated beforehand in the DFT code, with the same PAW files. A threshold shift is the vacuum step of a blank, which is the same stack with a layer of HfO₂, less this stack's. The blank's layer has as many cations as this one. What HSE06 adds to the blank is taken from a blank with eight. No cell was tested for whether bonds still join the silica to the hafnia.", "check_against_measurements": "At this dose the method failed its check. With La, Al and Y, mean shifts from the blank were 0.165 V off, where predicting no shift gives 0.166, though the three came out in the measured order. From the stack with no layer, which wasn't the check's zero, they were 0.05 V off. The measured values were interpolated or scaled from other doses, and the other elements and quantities are unchecked at this one. No measured shift was compared for Ac.", "limits": "There is no silicon channel, gate metal or fixed charge, and the layer was put at the interface by hand. The potentials have no explicit long-range electrostatics. PET-MAD's energies favour large dipoles more than r²SCAN's do, so it probably exaggerates differences between layers. The slab's free faces can set its gap. The melt's height is fixed by an assumed volume for each oxide, which the added thickness mostly repeats.", "note": "This is one small glass. Its step scatters from glass to glass by 0.6 to 1.2 V, depending on the layer, so only the mean of many is a prediction. A state's shares are as the DFT code divides it among the atoms, and another division would give other shares.", "zero_of_the_shifts": "The blank only adds HfO₂ to HfO₂, which should shift nothing, yet its vacuum step lies 0.21 ± 0.05 V from that of the stack with no layer, for an unknown cause. So the zero of these shifts is unsure by about that much, and those from the blank were mostly more negative than the measured ones.", "threshold_shift_of_all_cells_V": {"mean": -0.321, "standard_error": 0.074, "cells": 128, "mean_from_the_stack_with_no_layer": -0.108}, "r2SCAN": {"vacuum_step_hafnia_less_silica_eV": -1.987, "slab_gap_eV": 3.384, "highest_filled_state_shares": {"O": 0.93, "Si": 0.03, "Hf": 0.0, "Ac": 0.03}, "lowest_empty_state_shares": {"O": 0.39, "Si": 0.0, "Hf": 0.61, "Ac": 0.0}, "threshold_shift_V": 0.093, "largest_force_left_eV_per_angstrom": 0.066, "dopants": {"Ac": {"effective_coordination_number": 5.36, "oxygen_bond_angstrom": 2.501, "share_of_its_oxygens_on_Si": 0.83, "share_of_its_oxygens_on_Hf": 0.22}}, "Si_O_Si_bridges": 41, "oxygens_on_one_Si": 14, "O_O_bonds": 0}, "structure_from_the_learned_potentials": {"cell_angstrom": [10.5, 10.5, 28.0], "elements": "O O O Si O Si O Si O O O Si Si O Si O Si O O Si O O O Si Si O O O Si Si O Si O Si O Si O Si O Si O O Si O Si O O O O Si O O O O O O O O O O Si O Si O Si O O O O O Si O O O O O Hf O Hf Hf Hf Hf O O O O Hf O O Hf O O Hf O O Hf O O Hf O O O Hf O O O O Hf O Hf Hf O O O Hf O Hf O Hf O Hf O O Hf O O O O O O O O O O Hf Hf O Hf O Hf O O Hf O Ac Ac Ac O O O O O O Ac", "tags": "0001011001011100000101101101110001101010100110110100101011000011010100011111211122112121222222122211211121212212221112121112222121121121221221121111111111", "positions_angstrom": [[5.747, 2.725, 7.489], [1.735, 3.892, 5.521], [0.318, 4.396, 7.667], [6.323, 3.011, 9.032], [6.294, 5.914, 7.35], [4.766, 5.134, 10.845], [1.328, 3.967, 10.131], [0.259, 4.372, 6.04], [9.318, 0.576, 5.259], [0.506, 8.318, 17.37], [5.131, 6.697, 5.254], [10.273, 6.777, 10.937], [0.62, 5.007, 9.09], [4.058, 0.989, 14.399], [8.843, 1.992, 5.919], [10.344, 5.91, 5.637], [7.461, 5.685, 8.452], [9.013, 8.357, 5.899], [1.593, 8.544, 7.623], [3.707, 9.78, 9.94], [6.5, 4.325, 5.299], [5.068, 8.77, 9.958], [9.243, 7.277, 12.055], [5.953, 2.95, 5.9], [1.489, 7.867, 9.056], [0.213, 1.463, 14.046], [3.918, 0.04, 8.486], [9.807, 5.547, 9.958], [9.839, 8.328, 13.314], [5.156, 7.39, 9.02], [9.634, 3.344, 5.429], [9.035, 6.769, 6.101], [1.346, 0.962, 8.292], [1.773, 4.597, 11.596], [0.103, 7.432, 14.376], [6.416, 5.857, 5.72], [0.129, 8.018, 9.944], [2.049, 9.017, 6.141], [5.28, 3.75, 10.049], [10.226, 0.905, 8.322], [6.771, 6.914, 9.389], [4.352, 7.884, 7.592], [3.193, 3.701, 6.249], [1.616, 6.262, 8.85], [4.051, 2.359, 15.27], [0.735, 9.336, 5.283], [2.602, 8.56, 9.966], [3.373, 4.729, 11.646], [9.304, 1.963, 7.488], [5.031, 10.196, 14.079], [8.743, 6.346, 7.674], [9.842, 10.011, 7.596], [1.157, 3.662, 12.739], [4.4, 3.028, 5.336], [7.07, 1.754, 9.72], [3.531, 5.275, 6.73], [4.314, 6.146, 9.605], [0.563, 9.212, 12.606], [7.236, 1.981, 5.584], [2.794, 10.474, 6.248], [9.833, 9.723, 5.996], [7.792, 6.409, 5.146], [8.177, 0.89, 10.603], [2.466, 9.252, 15.425], [3.943, 6.858, 6.356], [9.744, 0.985, 9.848], [7.516, 4.09, 8.769], [7.752, 9.875, 10.638], [2.828, 7.73, 5.543], [3.059, 2.506, 7.371], [2.815, 0.906, 7.601], [3.223, 0.24, 11.104], [4.433, 8.899, 13.317], [5.435, 3.23, 15.223], [2.32, 8.021, 19.232], [4.304, 10.008, 18.142], [0.513, 5.531, 22.424], [2.033, 5.599, 18.338], [9.117, 3.926, 17.116], [0.548, 1.744, 18.653], [2.264, 8.195, 21.319], [7.512, 5.532, 22.424], [1.134, 6.148, 11.686], [6.229, 0.172, 13.124], [7.514, 6.784, 20.84], [4.14, 2.097, 16.92], [9.262, 8.195, 21.322], [5.774, 2.309, 19.011], [7.511, 4.06, 21.036], [5.759, 2.944, 21.326], [0.511, 9.31, 21.036], [9.261, 4.384, 22.851], [7.514, 0.279, 22.43], [7.51, 1.533, 20.848], [7.129, 10.12, 18.077], [0.512, 0.278, 22.43], [5.767, 9.632, 22.851], [2.262, 4.382, 22.854], [0.726, 3.14, 14.757], [2.284, 2.662, 19.255], [7.515, 9.312, 21.033], [5.694, 9.712, 15.506], [7.663, 6.577, 18.665], [0.343, 2.749, 16.928], [5.757, 1.576, 22.802], [7.595, 7.797, 17.082], [2.26, 6.824, 22.792], [0.58, 6.818, 18.748], [5.762, 6.827, 22.794], [4.011, 5.531, 22.422], [5.815, 3.523, 17.201], [4.009, 4.058, 21.034], [9.26, 9.63, 22.854], [9.264, 1.574, 22.802], [2.455, 9.106, 17.314], [9.176, 7.903, 19.24], [5.741, 8.843, 17.284], [2.26, 1.572, 22.805], [9.124, 9.245, 17.425], [5.76, 4.386, 22.848], [3.782, 1.352, 18.725], [7.273, 4.924, 17.508], [5.819, 7.549, 19.075], [2.26, 2.941, 21.329], [0.512, 6.783, 20.839], [4.012, 6.784, 20.839], [2.265, 9.629, 22.849], [4.721, 4.816, 18.142], [9.265, 6.825, 22.796], [1.95, 0.41, 18.105], [9.547, 0.306, 18.71], [0.512, 1.531, 20.847], [9.244, 2.847, 19.141], [7.653, 2.402, 17.021], [9.26, 2.943, 21.328], [3.804, 6.415, 18.719], [4.009, 1.532, 20.847], [5.765, 8.195, 21.32], [9.575, 5.582, 18.194], [4.014, 0.279, 22.43], [4.017, 9.311, 21.036], [9.22, 10.365, 15.951], [7.73, 1.349, 18.764], [0.512, 4.058, 21.037], [6.707, 8.311, 11.994], [2.357, 7.818, 13.687], [0.95, 0.955, 11.851], [4.002, 7.627, 17.106], [8.712, 1.508, 11.992], [5.716, 5.938, 11.818], [9.501, 4.09, 15.202], [8.493, 9.134, 13.586], [2.699, 3.159, 15.017], [8.12, 1.021, 14.296]]}, "structure_after_r2SCAN": {"cell_angstrom": [10.5, 10.5, 28.0], "elements": "O O O Si O Si O Si O O O Si Si O Si O Si O O Si O O O Si Si O O O Si Si O Si O Si O Si O Si O Si O O Si O Si O O O O Si O O O O O O O O O O Si O Si O Si O O O O O Si O O O O O Hf O Hf Hf Hf Hf O O O O Hf O O Hf O O Hf O O Hf O O Hf O O O Hf O O O O Hf O Hf Hf O O O Hf O Hf O Hf O Hf O O Hf O O O O O O O O O O Hf Hf O Hf O Hf O O Hf O Ac Ac Ac O O O O O O Ac", "tags": "0001011001011100000101101101110001101010100110110100101011000011010100011111211122112121222222122211211121212212221112121112222121121121221221121111111111", "positions_angstrom": [[5.747, 2.725, 7.489], [1.735, 3.892, 5.521], [0.318, 4.396, 7.667], [6.334, 2.999, 9.035], [6.294, 5.914, 7.35], [4.795, 5.112, 10.824], [1.359, 3.926, 10.129], [0.259, 4.372, 6.04], [9.318, 0.576, 5.259], [0.789, 7.96, 17.404], [5.131, 6.697, 5.254], [10.311, 6.726, 10.946], [0.652, 4.98, 9.093], [4.168, 0.811, 14.529], [8.843, 1.992, 5.919], [10.344, 5.91, 5.637], [7.461, 5.685, 8.452], [9.013, 8.357, 5.899], [1.593, 8.544, 7.623], [3.745, 9.766, 9.932], [6.5, 4.325, 5.299], [5.089, 8.759, 9.95], [9.29, 7.186, 12.079], [5.953, 2.95, 5.9], [1.513, 7.843, 9.052], [0.384, 1.319, 14.064], [3.918, 0.04, 8.486], [9.838, 5.512, 9.953], [9.922, 8.211, 13.344], [5.172, 7.387, 9.017], [9.634, 3.344, 5.429], [9.035, 6.769, 6.101], [1.346, 0.962, 8.292], [1.817, 4.53, 11.598], [0.162, 7.293, 14.41], [6.416, 5.857, 5.72], [0.159, 7.973, 9.952], [2.049, 9.017, 6.141], [5.262, 3.727, 10.019], [10.226, 0.905, 8.322], [6.784, 6.914, 9.384], [4.352, 7.884, 7.592], [3.193, 3.701, 6.249], [1.648, 6.239, 8.843], [4.23, 2.192, 15.359], [0.735, 9.336, 5.283], [2.625, 8.556, 9.946], [3.407, 4.728, 11.641], [9.304, 1.963, 7.488], [5.143, 10.036, 14.152], [8.743, 6.346, 7.674], [9.842, 10.011, 7.596], [1.293, 3.585, 12.783], [4.4, 3.028, 5.336], [7.089, 1.77, 9.758], [3.531, 5.275, 6.73], [4.332, 6.139, 9.599], [0.654, 9.056, 12.62], [7.236, 1.981, 5.584], [2.794, 10.474, 6.248], [9.833, 9.723, 5.996], [7.792, 6.409, 5.146], [8.198, 0.876, 10.617], [2.665, 8.998, 15.502], [3.943, 6.858, 6.356], [9.749, 0.99, 9.84], [7.516, 4.09, 8.769], [7.785, 9.859, 10.581], [2.828, 7.73, 5.543], [3.059, 2.506, 7.371], [2.815, 0.906, 7.601], [3.289, 0.237, 11.092], [4.521, 8.784, 13.34], [5.648, 3.012, 15.317], [2.596, 7.641, 19.28], [4.588, 9.668, 18.188], [0.794, 5.089, 22.456], [2.324, 5.286, 18.266], [9.381, 3.586, 17.193], [0.825, 1.38, 18.65], [2.545, 7.753, 21.351], [7.792, 5.089, 22.456], [1.156, 6.066, 11.691], [6.34, 0.069, 13.234], [7.794, 6.342, 20.872], [4.35, 1.863, 16.999], [9.543, 7.752, 21.354], [6.055, 1.934, 19.064], [7.791, 3.618, 21.068], [6.04, 2.502, 21.358], [0.792, 8.868, 21.068], [9.541, 3.941, 22.883], [7.794, -0.163, 22.462], [7.791, 1.091, 20.88], [7.409, 9.753, 18.101], [0.793, -0.164, 22.462], [6.048, 9.19, 22.884], [2.543, 3.939, 22.886], [0.947, 2.96, 14.775], [2.546, 2.282, 19.306], [7.796, 8.87, 21.065], [5.823, 9.481, 15.563], [7.922, 6.253, 18.675], [0.602, 2.428, 16.964], [6.038, 1.134, 22.834], [7.85, 7.448, 17.076], [2.541, 6.382, 22.824], [0.857, 6.456, 18.762], [6.043, 6.384, 22.826], [4.292, 5.089, 22.454], [6.092, 3.194, 17.285], [4.289, 3.616, 21.066], [9.541, 9.188, 22.886], [9.544, 1.132, 22.834], [2.732, 8.768, 17.348], [9.445, 7.541, 19.266], [6.01, 8.527, 17.263], [2.54, 1.129, 22.837], [9.409, 8.897, 17.38], [6.04, 3.944, 22.88], [4.057, 0.996, 18.752], [7.55, 4.595, 17.547], [6.097, 7.226, 19.119], [2.541, 2.499, 21.361], [0.792, 6.341, 20.871], [4.293, 6.342, 20.871], [2.545, 9.187, 22.881], [5.06, 4.482, 18.305], [9.545, 6.382, 22.828], [2.235, 0.064, 18.13], [9.834, -0.066, 18.712], [0.793, 1.089, 20.879], [9.521, 2.457, 19.191], [7.904, 2.065, 17.071], [9.541, 2.501, 21.36], [4.088, 6.086, 18.724], [4.29, 1.09, 20.879], [6.046, 7.753, 21.352], [9.844, 5.21, 18.289], [4.295, -0.164, 22.462], [4.297, 8.869, 21.068], [9.443, 10.105, 15.998], [8.018, 0.959, 18.788], [0.793, 3.616, 21.069], [6.786, 8.26, 11.987], [2.453, 7.617, 13.672], [0.983, 0.831, 11.791], [4.295, 7.291, 17.112], [8.764, 1.446, 12.015], [5.771, 5.875, 11.798], [9.728, 3.853, 15.3], [8.595, 9.047, 13.612], [2.92, 3.068, 15.119], [8.291, 0.904, 14.352]]}, "run_times": ["melt and quench of 2 cells with the learned potential PET-MAD, 64 runs (154 atoms): 1,925 to 4,629 s each on 4 vCPUs (AMD EPYC, Intel Xeon).", "r²SCAN relaxation, 128 runs (154 atoms): 229 to 1,231 s each on 16 vCPUs (AMD EPYC, Intel Xeon).", "HSE06 single point, 4 runs (154 atoms): 626 to 1,275 s each on 16 vCPUs (AMD EPYC)."]}